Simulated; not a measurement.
{"formula": "Zr2Co2In", "space_group": "P4/mbm", "property": "thermal expansion", "method": {"name": "the quasi-harmonic approximation to first order (Grüneisen's relation), by finite displacements in r²SCAN", "program": "The DFT code for the forces and stresses, with our own scripts for the phonons and their sums", "known_error": "In our test of r²SCAN on 24 metals, mostly elements, the mean coefficient near 300 K was typically 10% from the measured one, and nine in ten were within 27%, while along an axis r²SCAN and PBEsol differed by up to 7 × 10⁻⁶/K in seven metals, and by 17 in a layered one."}, "notes": ["The phonons are frozen waves at 2 special wavevectors, in supercells of up to 20 atoms, with the crystal pulled and pushed by up to 0.8%.", "The modes and the stiffness are kept as at 0 K, so above 300 K a real crystal's coefficient usually rises further than these do.", "The full quasi-harmonic approximation, which lets the crystal soften as it swells and here, as a simplification, takes each frequency as a straight line in the strain, is no surer than the first order.", "In our test, a finer set of wavevectors typically moved the Grüneisen parameter of a group of modes by under 0.1, but by up to 0.4, and its mean frequency by up to 6%.", "The listed modes are at the volume of 0 K, and their Grüneisen parameters are for pressure from all sides. A single mode's is less sure than a group's, above all at a low frequency.", "In a metal the axes are much less sure than their mean.", "Left out are defects, melting and other changes of phase, and any anharmonicity beyond the modes' shift with strain.", "The spins are held in their order of 0 K at every temperature, so the change of volume as that order is lost, as in Invar, is left out too, as is their heat capacity.", "Heat's excitation of an ion's low-lying d or f levels isn't calculated, so where such levels are unequally filled the axes can be far off.", "In our test of r²SCAN on magnetic metals, the mean coefficient was 1% too high for Fe, 18% too high for Co, 19% too low for Ni (against values from memory), and 2.4 times the measured one for Cr, which is near its Néel point.", "A mean coefficient is over the directions, and at one temperature unless a range is named. The bulk moduli are Reuss's bound. Those at 0 and 300 K are the static lattice's at those temperatures' volumes, so they have only the softening that comes from swelling. The modes are grouped by frequency, and their Grüneisen parameters are weighted by heat capacity. Those, the thermal pressures and any compliances are at the volume of 0 K with zero-point motion, and the mean coefficient is the thermal pressure over three times the modulus there.", "The remaining notes are on the crystal's structure and ground state.", "r²SCAN puts the magnetic metals Cr, Fe and Co too low in energy beside many of their compounds, so one that has been made can seem unstable, most of all where that element is among its competing phases.", "r²SCAN can give a metal moments that are too large, or that the real one lacks, and can choose the wrong order."], "structure": {"cell": {"a": 7.23, "c": 3.336}, "sites": [["Zr", "4g", 0.1738, 0.6738, 0], ["Co", "4h", 0.3826, 0.8826, 0.5], ["In", "2b", 0, 0, 0.5]], "relaxed_in": "r²SCAN", "starting_structure": "a calculated one from the Materials Project"}, "values": {"mean_linear_expansion_at_300_K_1e-6_per_K": 9.2, "expansion_by_axis_at_300_K_1e-6_per_K": {"a": 8.6, "b": 8.6, "c": 10.5}, "thermal_pressure_by_axis_at_300_K_MPa_per_K": {"a": 3.4, "b": 3.4, "c": 3.4}, "compliances_at_0_K_per_TPa": {"S11 + S12": 5.18, "S13": -2.61, "S33": 8.32}, "mean_linear_expansion_by_temperature_1e-6_per_K": {"100 K": 6.4, "200 K": 8.7, "300 K": 9.2, "400 K": 9.5, "500 K": 9.6, "700 K": 9.7, "1000 K": 9.9, "1300 K": 10.0}, "mean_linear_expansion_from_300_to_1000_K_1e-6_per_K": 9.7, "fully_quasi_harmonic_expansion_at_300_K_1e-6_per_K": 9.6, "electrons_part_of_expansion_1e-6_per_K": 0.1, "mean_gruneisen_parameter_at_300_K": 1.46, "mean_frequency_by_third_of_the_modes_cm-1": {"lowest": 101, "middle": 157, "highest": 208}, "gruneisen_parameter_by_third_of_the_modes": {"lowest": 1.4, "middle": 1.6, "highest": 1.5}, "part_of_mean_expansion_by_third_of_the_modes_1e-6_per_K": {"lowest": 2.9, "middle": 3.2, "highest": 3.0}, "thermal_pressure_at_300_K_MPa_per_K": 3.4, "zero_point_swelling_percent_of_volume": 0.33, "volume_at_300_K_Å3_per_atom": 17.6, "density_at_300_K_g_per_cm3": 7.83, "static_bulk_modulus_GPa": 123, "bulk_modulus_at_0_K_GPa": 121, "bulk_modulus_at_300_K_GPa": 119, "heat_capacity_at_constant_pressure_at_300_K_J_per_K_mol_atoms": 24.5, "specific_heat_at_300_K_J_per_g_K": 0.295, "electrons_part_of_heat_capacity_J_per_K_mol_atoms": 0.5, "calculated_wavevectors": [{"at": "M", "percent_of_zone": 50.0, "modes_as_cm-1_and_gruneisen_parameter": [[73, 1.1], [73, 1.1], [83, 1.2], [83, 1.2], [86, 1.3], [86, 1.3], [98, 1.4], [98, 1.4], [126, 1.8], [126, 1.8], [134, 1.3], [134, 1.3], [145, 2.0], [145, 2.0], [154, 1.6], [154, 1.6], [164, 1.5], [164, 1.5], [178, 1.31], [178, 1.31], [182, 1.66], [182, 1.66], [191, 1.61], [191, 1.61], [192, 1.52], [192, 1.52], [206, 1.34], [206, 1.34], [256, 1.38], [256, 1.38]]}, {"at": "A", "percent_of_zone": 50.0, "modes_as_cm-1_and_gruneisen_parameter": [[81, 0.9], [81, 0.9], [102, 2.2], [102, 2.2], [111, 0.5], [111, 0.5], [120, 1.6], [120, 1.6], [130, 1.6], [130, 1.6], [145, 1.7], [145, 1.7], [150, 1.2], [150, 1.2], [152, 1.6], [152, 1.6], [169, 1.3], [169, 1.3], [178, 2.05], [178, 2.05], [188, 1.18], [188, 1.18], [195, 1.81], [195, 1.81], [201, 1.63], [201, 1.63], [207, 1.69], [207, 1.69], [260, 1.37], [260, 1.37]]}]}, "ground_state": {"method": "r²SCAN", "program": "dft", "energy_above_hull_meV_per_atom": 1, "magnetic_order": "antiferromagnetic"}, "notes_on_the_results": {"notes": ["The wavevectors were chosen by the learned potential PET-OMat, which gives 11.5 × 10⁻⁶/K for the mean coefficient at 300 K, on a structure that the potential relaxed and DFT didn't. In our tests such a set typically missed a denser one's mean coefficient by 1%, and one time in ten by 4%, and an axis by three times as much.", "No mode at these wavevectors has a negative Grüneisen parameter.", "In DFT the crystal has no imaginary mode at the wavevectors that were calculated for these numbers, near the volume that zero-point motion gives it. The electrons are smeared by 0.25 eV, which can hide an instability that comes from states near the Fermi level. The crystal is stable throughout the zone in the learned potential PET-OMat, on a structure that the potential relaxed and DFT didn't.", "A separate calculation of its harmonic spectrum, by frozen waves, found no imaginary mode at its own wavevectors."]}, "run_times": {"this_property": ["The learned potential PET-OMat, relaxation, and quasi-harmonic phonons in supercells (10-atom unit cell): 1.8 min on 4 vCPUs (AMD EPYC).", "r²SCAN single point, 38 runs (spin-polarised): from 16 s (10 atoms, 350 k-points) to 1.7 min (20 atoms, 120 k-points) on 16 vCPUs (AMD EPYC), summing to 32 min.", "Together these used 8.7 vCPU-hours."]}}